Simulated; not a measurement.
{"formula": "Ba3SrPd", "space_group": "Pm-3m", "property": "relaxed structure and formation energy", "method": {"name": "r²SCAN", "program": "dft", "known_error": "On alloys and other crystals with few anions or none in our tests, it missed measured formation enthalpies by 0.05 eV per atom and volumes by 1.5% on average. Its competing phases and elements may have used any of our builds. Put on one zero, their energies agreed within 0.13 meV per atom in nine of ten, but about one magnetic run in fifty ended in another state."}, "notes": ["A learned potential took the relaxation's first steps, and DFT finished it. No distortion of lower symmetry was looked for, except any that an order of spins or orbitals brings, so the crystal may be unstable against one.", "The hull is built from a list of measured and predicted phases of these elements, in the same method. Most of those were relaxed by a learned potential and then loosely by DFT, which in a few left the potential's cell as it was.", "In our tests the cohesive energies of 22 transition metals missed by 0.4 eV per atom on average, and a compound carries its elements' errors in proportion.", "The states at the Fermi level are averaged over about 0.1 eV.", "The formation energy is relative to bcc Ba, fcc Sr (ferromagnetic in r²SCAN, unlike the real metal; the moments lower that metal by about 8 meV per Sr atom) and fcc Pd (ferromagnetic in r²SCAN, unlike the real metal; the moments lower that metal by about 10 meV per Pd atom)."], "values": {"formation_energy_eV_per_atom": -0.262, "energy_above_hull_meV_per_atom": 34, "cohesive_energy_eV_per_atom": 2.66, "band_gap_eV": 0.0, "states_at_fermi_level_per_eV_per_atom": 0.77, "unenhanced_sommerfeld_coefficient_mJ_per_K2_per_mol_of_atoms": 1.82, "density_g_per_cm3": 3.83, "volume_Å3_per_atom": 52.49, "magnetic_order": "none", "dimensions_of_bonding": 3, "is_polar": false, "nearest_neighbours_Å": {"Ba–Pd": 3.2, "Ba–Sr": 4.53}, "neighbours": {"Ba": "2 Pd at 3.20 Å (180° apart), 8 Ba at 4.53 Å and 4 Sr at 4.53 Å", "Sr": "12 Ba at 4.53 Å [cuboctahedron]", "Pd": "6 Ba at 3.20 Å [octahedron]"}, "lowest_mixture_of_other_formulas": [{"formula": "Ba2SrPd", "space_group": "Immm", "share_of_atoms": 0.698, "formation_energy_eV_per_atom": -0.367, "structure_is_from": "Alexandria"}, {"formula": "Ba13Sr2", "space_group": "P-1", "share_of_atoms": 0.192, "formation_energy_eV_per_atom": -0.022, "structure_is_from": "Alexandria"}, {"formula": "Ba10Pd3", "space_group": "C2", "share_of_atoms": 0.111, "formation_energy_eV_per_atom": -0.328, "structure_is_from": "our own calculations"}], "energy_above_that_mixture_meV_per_atom": 34}, "structure": {"cell": {"a": 6.403}, "sites": [["Ba", "3c", 0, 0.5, 0.5], ["Sr", "1a", 0, 0, 0], ["Pd", "1b", 0.5, 0.5, 0.5]], "relaxed_in": "r²SCAN", "before_relaxation": {"source": "a calculated one from the Open Quantum Materials Database", "space_group": "Pm-3m", "cell": {"a": 6.386}, "sites": [["Ba", "3c", 0, 0.5, 0.5], ["Sr", "1a", 0, 0, 0], ["Pd", "1b", 0.5, 0.5, 0.5]]}}, "notes_on_the_results": {"notes": ["Another structure of this formula, one from Alexandria in space group Pmn2_1, lies 24 meV per atom below the crystal. That structure has a formation energy of −0.286 eV per atom and 51.5 Å³ per atom, and is listed with 10 atoms in its primitive cell. On its own mesh of k-points, that structure's gap is zero in r²SCAN.", "No lower state came from starting with parallel or opposed spins."]}, "run_times": {"relaxation_and_ground_state": ["The learned potential PET-MAD, first guess at the structure, which DFT may not use (5 atoms): 12 s on 4 vCPUs (AMD EPYC).", "r²SCAN single point, 6 runs: from 5 s (5 atoms, 128 k-points, light settings) to 31 s (10 atoms, 64 k-points, spin-polarised, light settings) on 4 vCPUs (Intel Xeon), summing to 90 s.", "r²SCAN relaxation, 2 runs (5 atoms, 4 steps): 12 s (256 k-points) and 19 s (500 k-points) on 4 vCPUs (Intel Xeon).", "r²SCAN single point with band energies (5 atoms, 256 k-points, bands at 44 k-points): 13 s on 4 vCPUs (Intel Xeon).", "Together these used 9.7 vCPU-minutes."]}}